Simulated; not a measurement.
{"formula": "AgMnTe4", "space_group": "C2/m", "property": "orbital make-up of the electronic states", "method": {"name": "r²SCAN+rVV10, with Löwdin's projections of the states", "program": "our DFT code", "known_error": "In our tests on 61 crystals, our DFT code and VASP agreed within 0.05 eV on a centre and 1 point on a share nine times in ten, but another choice of orbitals often changes a share by 10 to 60% of itself, and typically moves a centre by 0.1 eV, or by 0.3 for an early metal's d and 0.7 for a metal's p."}, "notes": ["Our DFT code projects the states on free atoms' orbitals, made orthogonal by Löwdin's method, and our own script averages over energy, so counts and shares are approximate.", "A shell's centre is the mean energy of the middle 80% of its filled states, over all its element's atoms, and its marks are the means around their 10% and 90% points. Its count includes its share of the bonds, so a formally empty shell has one too.", "Energies are from the Fermi level, and states are counted down to −12 eV, or −17 for Te 5s and Te 5p. A shell may have gaps between its marks, so its centre is a mean and needn't be a level. Weight in a distant band can pull a mark far out, and the centre too.", "Densities of states are of both spins, and are converged to about 5%, except beside narrow peaks and in dips. Those at the Fermi level are averaged over about 0.1 eV, so beside a steep edge they take in its tail.", "The rest of the states lies in shells that aren't named, such as most elements' outer s, or in no orbital, as between the atoms. Most metals' empty p shells aren't projected on, so their neighbours' counts and shares take in part of that weight.", "These states are calculated without spin–orbit coupling, which would split Te 5p.", "The remaining notes are on the crystal's structure and ground state.", "r²SCAN+rVV10 can give a metal moments that are too large, or that the real one lacks, and can choose the wrong order."], "caution": "The crystal's structure or ground state is in some doubt; see the notes after the results.", "values": {"filled_shells": {"Ag 4d": {"electrons_per_atom": 9.8, "centre_eV": -5.0, "lower_mark_eV": -5.7, "upper_mark_eV": -3.7}, "Mn 3d": {"electrons_per_atom": 5.5, "centre_eV": -3.47, "lower_mark_eV": -4.6, "upper_mark_eV": -1.7}, "Te 5s": {"electrons_per_atom": 1.9, "centre_eV": -11.54, "lower_mark_eV": -13.1, "upper_mark_eV": -7.6}, "Te 5p": {"electrons_per_atom": 4.3, "centre_eV": -3.16, "lower_mark_eV": -5.7, "upper_mark_eV": -1.0}}, "states_at_the_fermi_level_per_eV_per_atom": 0.38, "mean_states_per_eV_per_atom_in_ranges_from_the_fermi_level": {"−1.5 to 0 eV": 0.46, "−0.3 to 0 eV": 0.35, "0 to 0.3 eV": 0.43, "0 to 1.5 eV": 0.58}, "shares_at_the_fermi_level_percent": {"Te 5p": 78, "Mn 3d": 12, "Ag 4d": 2, "Te 5s": 2, "the rest": 6}, "states_at_the_fermi_level_per_eV_per_atom_of_its_element": {"Ag 4d": 0.054, "Mn 3d": 0.27, "Te 5s": 0.013, "Te 5p": 0.44}}, "structure": {"cell": {"a": 13.454, "b": 4.01, "c": 7.446, "beta": 125.33}, "sites": [["Ag", "2a", 0, 0, 0], ["Mn", "2d", 0, 0.5, 0.5], ["Te", "4i", 0.1199, 0, 0.807], ["Te", "4i", 0.3477, 0, 0.6388]], "relaxed_in": "r²SCAN+rVV10", "starting_structure": "a calculated one from the Alexandria database"}, "ground_state": {"method": "r²SCAN+rVV10", "program": "our DFT code", "energy_above_hull_meV_per_atom": 45, "magnetic_order": "ferromagnetic"}, "notes_on_the_results": {"notes": ["Within 1.5 eV of the Fermi level the density of states, per eV and atom and averaged over about 0.1 eV, is highest (0.79) at the lower end of that range. Within 1.5 eV of the Fermi level it is lowest (0.30) at −0.45 eV.", "The remaining notes are on the crystal's structure and ground state.", "The crystal's relaxation moved far from the starting structure.", "The crystal's strongest bonds, judged by their lengths, formed layers before its relaxation, and now form a three-dimensional network."]}, "run_times": {"this_property": ["Our DFT code, r²SCAN+rVV10 single point with density of states (6 atoms, 10×10×10 k-mesh, 17×17×17 k-mesh for the density of states, spin-polarised): 3.5 min on 16 vCPUs (Intel Xeon)."]}}